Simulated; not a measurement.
{"series": "the passivants of one O vacancy (at O101, a vacancy of O) in a stack of amorphous Al₂O₃ on amorphous InGaZn₄O₇, by the passivant", "what_changes": "the passivant", "about": "These values are gathered from the members' own records, and the series may have further members that aren't given here. A pair of members is compared in the methods that have both. The methods disagree on it if two put it in opposite orders, each by more than any stated margin, and it's otherwise too close to tell if one is within that margin. Signs are counted likewise. A percentage is null where the mean size is within the margin. Agreement between methods doesn't show that they're right.", "quantities": [{"quantity": "the binding energy against the free atoms or radicals, in eV, with the Fermi level at mid-gap in amorphous InGaZn₄O₇", "methods_and_checks": ["Plane-wave PAW DFT, with waves that fade out about a cutoff of 510 eV and end at 561, the one k-point (¼, ¼, ¼) and 0.01 eV of Gaussian smearing. The meta-GGA r²SCAN and the screened hybrid HSE06 each relaxed all the atoms, at a fixed lattice. The learned potential PET-MAD proposed the forms. Each defect is in its lowest held charge, and a group such as OH is whole unless a note says otherwise. A layer's band edges are calculated apart, in the same functional on a k-mesh, and lined up by the potential at its inner atoms. They are the bulk material's, and lack a thin layer's confinement, though a monolayer's are those of the lone sheet. A crystal's have r²SCAN's shift from spin–orbit coupling, which nothing else has, and a glass's lie in the tails of its bands. Against 10 measured activation energies of H₂'s reaction with dangling bonds and of the H's loss, with zero-point terms, HSE06 was 0.35 eV off on average (16% of their size). That missed our marks, but beat predicting no change between like cases. The others' mean misses were: HISS 0.36 eV (17%), r²SCAN 0.39 eV (18%). At the Si and Ge of a channel, its barriers counted from H₂ in the gas were on average 0.33 eV too low (21%), and its energies to free an H atom 0.48 eV too high (18%). Some of the measured barriers count from H₂ dissolved in the oxide, which could move that first error by 0.1 eV (6%) either way. Those are all in Si, SiGe, SiC or SiO₂, and no other material's, passivant's or step's energy was checked. r²SCAN's anharmonic X–H stretches were on average 2.6% from 12 measured ones, some of them on free surfaces. That failed our check, as it did no better between like cases than predicting no change. Against 10 measured levels of dangling bonds at Si and SiC under SiO₂, HSE06 was 0.58 eV off on average (28% of the gap). That failed our check, as it did no better between like cases than predicting no change. On Si its +1/0 levels were on average 0.31 eV too low (28%), and its 0/−1 levels 0.13 eV too high (12%). On SiC those of a C adatom over a second-layer C, which may not be the measured centre, were 2.01 eV too high (62%). Against 46 measured levels of main-group defects in bulk crystals, placed in the middle of such stacks' channels, HSE06 gave a value for 43, and was 0.13 eV off on average (7% of the gap). That missed our marks, but beat predicting no change between like cases. Against 24 measured levels of transition metals placed likewise, HSE06 was 0.18 eV off on average (13% of the gap). That passed our check. Against 9 measured levels in insulators, which are less surely assigned, HSE06 gave a value for 7, and was 0.54 eV off on average (8% of the insulator's calculated gap), mostly too low. That missed our marks, but beat predicting no change between like cases. Against 36 measured valence offsets at insulators, HSE06 was 0.73 eV off on average (36% of their size), mostly too low. That missed our marks, but beat predicting no change between like cases. HSE06's isotropic hyperfine couplings were a median of 22% from 9 measured ones. That missed our marks, but beat predicting no change between like cases."], "members": [{"member": "2 F", "note": "At mid-gap HSE06 has the charge +2 when bare, and 0 with the passivant. With the passivant: In HSE06's charge +2 the stack's own anions have bonded to each other (O94–O257), which takes two holes. A level that makes such a bond may be the stack's own, and the search reaches it beside only some defects.", "HSE06": 6.51, "HISS": 6.41, "r²SCAN": 7.85}, {"member": "2 H", "note": "At mid-gap HSE06 has the charge +2 when bare, and +4 with the passivant. In HSE06's charge +4 the passivant has left the vacancy's neighbours, and bonds only to O216 and O257. That charge's energies and levels are those of the open vacancy with the passivant beside it.", "HSE06": 6.1, "HISS": 6.3, "r²SCAN": 5.62}, {"member": "F", "note": "At mid-gap HSE06 has the charge +2 when bare, and +1 with the passivant.", "HSE06": 3.74, "HISS": 3.7, "r²SCAN": 4.44}, {"member": "H", "note": "At mid-gap HSE06 has the charge +2 when bare, and +3 with the passivant. In HSE06's charge +3 the passivant has left the vacancy's neighbours, and bonds only to O257. That charge's energies and levels are those of the open vacancy with the passivant beside it.", "HSE06": 3.67, "HISS": 3.81, "r²SCAN": 3.36}, {"member": "N", "note": "At mid-gap HSE06 has the charge +2 when bare, and +4 with the passivant. In HSE06's charge +4 and +2 the passivated vacancy has moved or spread, by the test that the bare one has. Such a charge's energies and levels include that rearrangement. With the passivant: In HSE06 these atoms have left their sites in the clean stack, by up to 3.6 Å: in charge +5, +4, +3 and +2, N274 and O228. The energies and levels of such a charge include that rearrangement. With the passivant: In charge −1 the atoms ended in different forms in HSE06 and r²SCAN, so part of their difference is one of structure. With the passivant: In HSE06's charge +3 the stack has rebonded well beyond the defect, and an atom over 5 Å away has moved by over 1 Å. Its energy and levels include that rearrangement. ", "HSE06": 1.93, "HISS": 1.88, "r²SCAN": 1.3}], "agreement": {"margin": 0.05, "all methods": {"on_each_member's_sign": {"agree": 5, "disagree": 0}, "on_each_pair's_order": {"agree": 9, "disagree": 1}}, "HISS against HSE06": {"on_each_member's_sign": {"agree": 5, "disagree": 0}, "on_each_pair's_order": {"agree": 9, "disagree": 1}, "mean_difference": 0.03, "mean_absolute_difference_as_percent_of_the_mean_size": 2.4, "mean_absolute_difference_in_changes_between_members_as_percent_of_their_mean_size": 6.8}, "r²SCAN against HSE06": {"on_each_member's_sign": {"agree": 5, "disagree": 0}, "on_each_pair's_order": {"agree": 10, "disagree": 0}, "mean_difference": 0.124, "mean_absolute_difference_as_percent_of_the_mean_size": 15.8, "mean_absolute_difference_in_changes_between_members_as_percent_of_their_mean_size": 44.2}}}, {"quantity": "the energy that passivation takes up, in eV, with atoms exchanged with their elements and the Fermi level at mid-gap in amorphous InGaZn₄O₇", "methods_and_checks": ["Plane-wave PAW DFT, with waves that fade out about a cutoff of 510 eV and end at 561, the one k-point (¼, ¼, ¼) and 0.01 eV of Gaussian smearing. The meta-GGA r²SCAN and the screened hybrid HSE06 each relaxed all the atoms, at a fixed lattice. The learned potential PET-MAD proposed the forms. Each defect is in its lowest held charge, and a group such as OH is whole unless a note says otherwise. A layer's band edges are calculated apart, in the same functional on a k-mesh, and lined up by the potential at its inner atoms. They are the bulk material's, and lack a thin layer's confinement, though a monolayer's are those of the lone sheet. A crystal's have r²SCAN's shift from spin–orbit coupling, which nothing else has, and a glass's lie in the tails of its bands. Against 10 measured activation energies of H₂'s reaction with dangling bonds and of the H's loss, with zero-point terms, HSE06 was 0.35 eV off on average (16% of their size). That missed our marks, but beat predicting no change between like cases. The others' mean misses were: HISS 0.36 eV (17%), r²SCAN 0.39 eV (18%). At the Si and Ge of a channel, its barriers counted from H₂ in the gas were on average 0.33 eV too low (21%), and its energies to free an H atom 0.48 eV too high (18%). Some of the measured barriers count from H₂ dissolved in the oxide, which could move that first error by 0.1 eV (6%) either way. Those are all in Si, SiGe, SiC or SiO₂, and no other material's, passivant's or step's energy was checked. r²SCAN's anharmonic X–H stretches were on average 2.6% from 12 measured ones, some of them on free surfaces. That failed our check, as it did no better between like cases than predicting no change. Against 10 measured levels of dangling bonds at Si and SiC under SiO₂, HSE06 was 0.58 eV off on average (28% of the gap). That failed our check, as it did no better between like cases than predicting no change. On Si its +1/0 levels were on average 0.31 eV too low (28%), and its 0/−1 levels 0.13 eV too high (12%). On SiC those of a C adatom over a second-layer C, which may not be the measured centre, were 2.01 eV too high (62%). Against 46 measured levels of main-group defects in bulk crystals, placed in the middle of such stacks' channels, HSE06 gave a value for 43, and was 0.13 eV off on average (7% of the gap). That missed our marks, but beat predicting no change between like cases. Against 24 measured levels of transition metals placed likewise, HSE06 was 0.18 eV off on average (13% of the gap). That passed our check. Against 9 measured levels in insulators, which are less surely assigned, HSE06 gave a value for 7, and was 0.54 eV off on average (8% of the insulator's calculated gap), mostly too low. That missed our marks, but beat predicting no change between like cases. Against 36 measured valence offsets at insulators, HSE06 was 0.73 eV off on average (36% of their size), mostly too low. That missed our marks, but beat predicting no change between like cases. HSE06's isotropic hyperfine couplings were a median of 22% from 9 measured ones. That missed our marks, but beat predicting no change between like cases."], "members": [{"member": "2 F", "note": "At mid-gap HSE06 has the charge +2 when bare, and 0 with the passivant. With the passivant: In HSE06's charge +2 the stack's own anions have bonded to each other (O94–O257), which takes two holes. A level that makes such a bond may be the stack's own, and the search reaches it beside only some defects.", "HSE06": -4.95, "HISS": -5.11, "r²SCAN": -6.13}, {"member": "2 H", "note": "At mid-gap HSE06 has the charge +2 when bare, and +4 with the passivant. In HSE06's charge +4 the passivant has left the vacancy's neighbours, and bonds only to O216 and O257. That charge's energies and levels are those of the open vacancy with the passivant beside it.", "HSE06": -1.57, "HISS": -1.78, "r²SCAN": -0.95}, {"member": "F", "note": "At mid-gap HSE06 has the charge +2 when bare, and +1 with the passivant.", "HSE06": -2.96, "HISS": -3.05, "r²SCAN": -3.59}, {"member": "H", "note": "At mid-gap HSE06 has the charge +2 when bare, and +3 with the passivant. In HSE06's charge +3 the passivant has left the vacancy's neighbours, and bonds only to O257. That charge's energies and levels are those of the open vacancy with the passivant beside it.", "HSE06": -1.4, "HISS": -1.55, "r²SCAN": -1.02}, {"member": "N", "note": "At mid-gap HSE06 has the charge +2 when bare, and +4 with the passivant. In HSE06's charge +4 and +2 the passivated vacancy has moved or spread, by the test that the bare one has. Such a charge's energies and levels include that rearrangement. With the passivant: In HSE06 these atoms have left their sites in the clean stack, by up to 3.6 Å: in charge +5, +4, +3 and +2, N274 and O228. The energies and levels of such a charge include that rearrangement. With the passivant: In charge −1 the atoms ended in different forms in HSE06 and r²SCAN, so part of their difference is one of structure. With the passivant: In HSE06's charge +3 the stack has rebonded well beyond the defect, and an atom over 5 Å away has moved by over 1 Å. Its energy and levels include that rearrangement. ", "HSE06": 2.97, "HISS": 2.8, "r²SCAN": 3.48}], "agreement": {"margin": 0.05, "all methods": {"on_each_member's_sign": {"agree": 5, "disagree": 0}, "on_each_pair's_order": {"agree": 9, "disagree": 1}}, "HISS against HSE06": {"on_each_member's_sign": {"agree": 5, "disagree": 0}, "on_each_pair's_order": {"agree": 10, "disagree": 0}, "mean_difference": -0.156, "mean_absolute_difference_as_percent_of_the_mean_size": 5.6, "mean_absolute_difference_in_changes_between_members_as_percent_of_their_mean_size": 1.5}, "r²SCAN against HSE06": {"on_each_member's_sign": {"agree": 5, "disagree": 0}, "on_each_pair's_order": {"agree": 9, "disagree": 1}, "mean_difference": -0.06, "mean_absolute_difference_as_percent_of_the_mean_size": 24.0, "mean_absolute_difference_in_changes_between_members_as_percent_of_their_mean_size": 27.2}}}, {"quantity": "the level +2/+1 with the passivant, in eV over the valence edge of amorphous InGaZn₄O₇", "methods_and_checks": ["Plane-wave PAW DFT, with waves that fade out about a cutoff of 510 eV and end at 561, the one k-point (¼, ¼, ¼) and 0.01 eV of Gaussian smearing. The meta-GGA r²SCAN and the screened hybrid HSE06 each relaxed all the atoms, at a fixed lattice. The learned potential PET-MAD proposed the forms. Each defect is in its lowest held charge, and a group such as OH is whole unless a note says otherwise. A layer's band edges are calculated apart, in the same functional on a k-mesh, and lined up by the potential at its inner atoms. They are the bulk material's, and lack a thin layer's confinement, though a monolayer's are those of the lone sheet. A crystal's have r²SCAN's shift from spin–orbit coupling, which nothing else has, and a glass's lie in the tails of its bands. Against 10 measured activation energies of H₂'s reaction with dangling bonds and of the H's loss, with zero-point terms, HSE06 was 0.35 eV off on average (16% of their size). That missed our marks, but beat predicting no change between like cases. The others' mean misses were: HISS 0.36 eV (17%), r²SCAN 0.39 eV (18%). At the Si and Ge of a channel, its barriers counted from H₂ in the gas were on average 0.33 eV too low (21%), and its energies to free an H atom 0.48 eV too high (18%). Some of the measured barriers count from H₂ dissolved in the oxide, which could move that first error by 0.1 eV (6%) either way. Those are all in Si, SiGe, SiC or SiO₂, and no other material's, passivant's or step's energy was checked. r²SCAN's anharmonic X–H stretches were on average 2.6% from 12 measured ones, some of them on free surfaces. That failed our check, as it did no better between like cases than predicting no change. Against 10 measured levels of dangling bonds at Si and SiC under SiO₂, HSE06 was 0.58 eV off on average (28% of the gap). That failed our check, as it did no better between like cases than predicting no change. On Si its +1/0 levels were on average 0.31 eV too low (28%), and its 0/−1 levels 0.13 eV too high (12%). On SiC those of a C adatom over a second-layer C, which may not be the measured centre, were 2.01 eV too high (62%). Against 46 measured levels of main-group defects in bulk crystals, placed in the middle of such stacks' channels, HSE06 gave a value for 43, and was 0.13 eV off on average (7% of the gap). That missed our marks, but beat predicting no change between like cases. Against 24 measured levels of transition metals placed likewise, HSE06 was 0.18 eV off on average (13% of the gap). That passed our check. Against 9 measured levels in insulators, which are less surely assigned, HSE06 gave a value for 7, and was 0.54 eV off on average (8% of the insulator's calculated gap), mostly too low. That missed our marks, but beat predicting no change between like cases. Against 36 measured valence offsets at insulators, HSE06 was 0.73 eV off on average (36% of their size), mostly too low. That missed our marks, but beat predicting no change between like cases. HSE06's isotropic hyperfine couplings were a median of 22% from 9 measured ones. That missed our marks, but beat predicting no change between like cases."], "members": [{"member": "2 F", "note": "With the passivant: In HSE06's charge +2 the stack's own anions have bonded to each other (O94–O257), which takes two holes. A level that makes such a bond may be the stack's own, and the search reaches it beside only some defects.", "HSE06": 0.53, "HISS": 0.91, "TASK": -0.8}, {"member": "N", "note": "In HSE06 these two charges are never the lowest together. In HSE06's charge +4 and +2 the passivated vacancy has moved or spread, by the test that the bare one has. Such a charge's energies and levels include that rearrangement. With the passivant: In HSE06 these atoms have left their sites in the clean stack, by up to 3.6 Å: in charge +5, +4, +3 and +2, N274 and O228. The energies and levels of such a charge include that rearrangement. With the passivant: In charge −1 the atoms ended in different forms in HSE06 and r²SCAN, so part of their difference is one of structure. With the passivant: In HSE06's charge +3 the stack has rebonded well beyond the defect, and an atom over 5 Å away has moved by over 1 Å. Its energy and levels include that rearrangement. ", "r²SCAN": 0.63}]}, {"quantity": "the level +1/0 with the passivant, in eV over the valence edge of amorphous InGaZn₄O₇", "methods_and_checks": ["Plane-wave PAW DFT, with waves that fade out about a cutoff of 510 eV and end at 561, the one k-point (¼, ¼, ¼) and 0.01 eV of Gaussian smearing. The meta-GGA r²SCAN and the screened hybrid HSE06 each relaxed all the atoms, at a fixed lattice. The learned potential PET-MAD proposed the forms. Each defect is in its lowest held charge, and a group such as OH is whole unless a note says otherwise. A layer's band edges are calculated apart, in the same functional on a k-mesh, and lined up by the potential at its inner atoms. They are the bulk material's, and lack a thin layer's confinement, though a monolayer's are those of the lone sheet. A crystal's have r²SCAN's shift from spin–orbit coupling, which nothing else has, and a glass's lie in the tails of its bands. Against 10 measured activation energies of H₂'s reaction with dangling bonds and of the H's loss, with zero-point terms, HSE06 was 0.35 eV off on average (16% of their size). That missed our marks, but beat predicting no change between like cases. The others' mean misses were: HISS 0.36 eV (17%), r²SCAN 0.39 eV (18%). At the Si and Ge of a channel, its barriers counted from H₂ in the gas were on average 0.33 eV too low (21%), and its energies to free an H atom 0.48 eV too high (18%). Some of the measured barriers count from H₂ dissolved in the oxide, which could move that first error by 0.1 eV (6%) either way. Those are all in Si, SiGe, SiC or SiO₂, and no other material's, passivant's or step's energy was checked. r²SCAN's anharmonic X–H stretches were on average 2.6% from 12 measured ones, some of them on free surfaces. That failed our check, as it did no better between like cases than predicting no change. Against 10 measured levels of dangling bonds at Si and SiC under SiO₂, HSE06 was 0.58 eV off on average (28% of the gap). That failed our check, as it did no better between like cases than predicting no change. On Si its +1/0 levels were on average 0.31 eV too low (28%), and its 0/−1 levels 0.13 eV too high (12%). On SiC those of a C adatom over a second-layer C, which may not be the measured centre, were 2.01 eV too high (62%). Against 46 measured levels of main-group defects in bulk crystals, placed in the middle of such stacks' channels, HSE06 gave a value for 43, and was 0.13 eV off on average (7% of the gap). That missed our marks, but beat predicting no change between like cases. Against 24 measured levels of transition metals placed likewise, HSE06 was 0.18 eV off on average (13% of the gap). That passed our check. Against 9 measured levels in insulators, which are less surely assigned, HSE06 gave a value for 7, and was 0.54 eV off on average (8% of the insulator's calculated gap), mostly too low. That missed our marks, but beat predicting no change between like cases. Against 36 measured valence offsets at insulators, HSE06 was 0.73 eV off on average (36% of their size), mostly too low. That missed our marks, but beat predicting no change between like cases. HSE06's isotropic hyperfine couplings were a median of 22% from 9 measured ones. That missed our marks, but beat predicting no change between like cases."], "members": [{"member": "2 F", "note": "With the passivant: In HSE06's charge +2 the stack's own anions have bonded to each other (O94–O257), which takes two holes. A level that makes such a bond may be the stack's own, and the search reaches it beside only some defects.", "HSE06": 0.53, "HISS": 1.06, "TASK": -0.37, "r²SCAN": -0.27}, {"member": "N", "note": "In HSE06 these two charges are never the lowest together. In HSE06's charge +4 and +2 the passivated vacancy has moved or spread, by the test that the bare one has. Such a charge's energies and levels include that rearrangement. With the passivant: In HSE06 these atoms have left their sites in the clean stack, by up to 3.6 Å: in charge +5, +4, +3 and +2, N274 and O228. The energies and levels of such a charge include that rearrangement. With the passivant: In charge −1 the atoms ended in different forms in HSE06 and r²SCAN, so part of their difference is one of structure. With the passivant: In HSE06's charge +3 the stack has rebonded well beyond the defect, and an atom over 5 Å away has moved by over 1 Å. Its energy and levels include that rearrangement. ", "HSE06": 1.69, "TASK": 0.67, "r²SCAN": 0.67}]}]}